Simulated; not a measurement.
{"formula": "Ti3NiAl2N", "space_group": "Fd-3m", "property": "phonon-limited electrical resistivity", "method": {"name": "Harmonic phonons and their coupling to the electrons by linear response in r²SCAN, without spin–orbit coupling, and then the Boltzmann equation, whose result our own script scales to the converged plasma energy", "program": "dft", "known_error": "In our tests it gave 0.35 to 1.6 times the measured resistivities of 37 compounds, and typically 0.85 times."}, "notes": ["The mesh of phonons stands for a supercell 11 Å wide. The electrons' smearing of 0.4 eV, with which the phonons were calculated, can hide a weak charge-density wave. For the sums over the Fermi surface, the phonons and their coupling were interpolated onto a much denser mesh.", "The wire is a square one along an edge of the cubic cell, whose walls scatter every electron diffusely. Wires in other directions may differ: in our two tests on cubic metals, they gave up to 7% more in NiAl, and about twice as much in ReO₃.", "In our tests on 20 superconductors, λ in r²SCAN was typically 1.5 times the value inferred from experiment."], "caution": "Some of these results are doubtful; see the notes after them.", "values": {"resistivity_300K_microohm_cm": 70, "resistivity_rise_300K_percent_per_K": 0.43, "resistivity_77K_microohm_cm": 5.4, "resistivity_of_8nm_wire_along_best_of_three_axes_300K_microohm_cm": 130, "current_weighted_mean_free_path_300K_nm": 6.5, "drude_lifetime_300K_fs": 27, "electronic_thermal_conductivity_by_wiedemann_franz_300K_W_per_m_K": 10, "plasma_energy_eV": 1.6, "root_mean_square_fermi_speed_1e6_m_per_s": 0.22, "states_of_both_spins_at_fermi_level_per_eV_per_atom": 0.27, "electron_phonon_coupling_lambda": 0.18, "transport_electron_phonon_coupling": 0.18, "phonon_energy_below_which_half_of_the_transport_coupling_lies_meV": 30, "phonon_energy_below_which_half_of_the_resistivity_at_77K_lies_meV": 22}, "structure": {"origin_choice": 2, "cell": {"a": 11.318}, "sites": [["Ti", "48f", 0.4397, 0.125, 0.125], ["Ni", "16c", 0, 0, 0], ["Al", "32e", 0.2074, 0.2074, 0.2074], ["N", "16d", 0.5, 0.5, 0.5]], "relaxed_in": "r²SCAN", "starting_structure": "a measured one from the Crystallography Open Database"}, "ground_state": {"method": "r²SCAN", "program": "dft", "energy_above_hull_meV_per_atom": 0, "magnetic_order": "none"}, "notes_on_the_results": {"notes": ["Those differ slightly, which adds to the error of any difference between the runs, and can by itself fail a check.", "The density of states is averaged over much less than 0.1 eV, and a mean over that range differs from it.", "In μΩ cm, the resistivity is 1207 times the transport coupling, λ_tr, over the square of the plasma energy in eV, times 0.86 for how fully 300 K excites the phonons, and times 0.96 for the rest: the current favours the states that scatter least, and the bands change within kT of the Fermi level. The rise with temperature and the value at 77 K are by Ziman's formula, which at 77 K lay 10 to 80% above the full Boltzmann equation in our tests.", "The mean free path isn't scaled to the converged plasma energy, and its convergence with the mesh for the Fermi surface wasn't checked. With an eighth of the points on the mesh for the Fermi surface, the resistivity comes out within 1%, and the wire's differs by 1%. The density of states on the mesh for the Fermi surface is 5% above the converged one, so λ is probably about as much too high. The figure that is given for the states at the Fermi level is the converged one, and not the mesh's. There were 2 runs, in which the phonons' mesh, the k-points and the Fermi surface's mesh stood for supercells of the following widths. At 11, 34 and 91 Å, the Fermi surface wasn't well resolved, and λ was 0.18. The run at 11, 34 and 136 Å gave this result. The phonons' own mesh wasn't refined. At q = (0.5, 0.5, 0.5) in the reciprocal axes of the cell that is given, where a distortion would double the primitive cell, the phonons are merely interpolated, so an instability there could be missed."]}, "run_times": {"this_property": ["r²SCAN single point, 2 runs (28 atoms): 11 s (3×3×3 k-mesh) and 18 s (6×6×6 k-mesh) on 4 vCPUs.", "r²SCAN relaxation (28 atoms, 5×5×5 k-mesh, 2 steps): 24 s on 4 vCPUs (Intel Xeon 6975P-C).", "r²SCAN DFPT electron–phonon coupling with its ground state, Boltzmann resistivity and Eliashberg equations (28 atoms, 108 k-points, 4-point q-mesh, 2,048-point fine k- and q-mesh): 66 min on 60 vCPUs (Intel Xeon).", "r²SCAN DFPT electron–phonon coupling with its ground state, Boltzmann resistivity and Eliashberg equations (28 atoms, 108 k-points, 4-point q-mesh, 6,912-point fine k- and q-mesh): 3.5 h on 60 vCPUs (Intel Xeon).", "Together these used 276 vCPU-hours."]}}